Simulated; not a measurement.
{"formula": "Sr2LaZn9", "space_group": "R-3m", "property": "electric field gradients and quadrupole couplings", "method": {"name": "r²SCAN", "program": "dft", "known_error": "In our tests on 74 crystals, 83 quadrupole couplings of various elements lay typically 10% from the measured ones, and within 25% four times in five, though small ones can be far off."}, "notes": ["The gradients are for atoms at rest. Vzz is the tensor's principal value of largest size. A coupling is the size of eQVzz/h, for the isotope's tabulated quadrupole moment Q (Stone, IAEA, INDC(NDS)-0833, 2021). A site's number counts its element's sites in the structure's order."], "caution": "Some of these results are doubtful; see the notes after them.", "structure": {"cell": {"a": 5.603, "c": 26.417}, "sites": [["Sr", "6c", 0, 0, 0.1431], ["La", "3a", 0, 0, 0], ["Zn", "3b", 0, 0, 0.5], ["Zn", "6c", 0, 0, 0.3349], ["Zn", "18h", 0.1652, 0.8348, 0.2544]], "relaxed_in": "r²SCAN", "starting_structure": "a calculated one from the Alexandria database"}, "values": {"sites": {"Sr": {"Vzz_1e21_V_per_m2": -1.12, "asymmetry": 0.0, "isotope": "87Sr", "quadrupole_coupling_size_MHz": 8.27, "highest_NQR_line_MHz": 1.38}, "La": {"Vzz_1e21_V_per_m2": 7.8, "asymmetry": 0.0, "Vzz_axis": "along c", "isotope": "139La", "quadrupole_coupling_size_MHz": 38.9, "highest_NQR_line_MHz": 8.33}, "Zn1": {"Vzz_1e21_V_per_m2": null}, "Zn2": {"Vzz_1e21_V_per_m2": -2.29, "asymmetry": 0.0, "isotope": "67Zn", "quadrupole_coupling_size_MHz": 6.75, "highest_NQR_line_MHz": 2.02}, "Zn3": {"Vzz_1e21_V_per_m2": 1.24, "asymmetry": 0.25, "isotope": "67Zn", "quadrupole_coupling_size_MHz": 3.65, "highest_NQR_line_MHz": 1.08}}}, "ground_state": {"method": "r²SCAN", "program": "dft", "energy_above_hull_meV_per_atom": 62, "magnetic_order": "none"}, "notes_on_the_results": {"notes": ["In 10²¹ V/m², Vzz comes out as +0.48 (asymmetry 0.00) at Zn1. That isn't given as a value, since it changes much with the k-points.", "At Sr, Zn2 and Zn3, a coarser mesh of k-points may change the gradient by up to a quarter, or by 0.04 × 10²¹ V/m² where it is small."]}, "run_times": {"this_property": ["r²SCAN single point with electric field gradients (12 atoms, 864 k-points): 15 s on 16 vCPUs (AMD EPYC).", "r²SCAN single point with electric field gradients (12 atoms, 392 k-points): 22 s on 4 vCPUs (AMD EPYC).", "Together these used 5.5 vCPU-minutes."]}}